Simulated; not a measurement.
{"formula": "ZnCr2O4", "space_group": "Fd-3m", "property": "the optical frequencies, with the atoms that move in each", "method": {"name": "lattice dynamics at Γ, starting from the crystal as relaxed in BEEF-vdW", "program": "VASP 6.6.1", "run_in": "BEEF-vdW", "as_run": ["VASP calculated the vibrations at Γ from displacements in BEEF-vdW, for the relaxed crystal, in its magnetic order and averaged over that order's domains."], "in_general": "The harmonic frequencies at the zone centre of the primitive cell are calculated in the ground state's own method and magnetic order, for a metal or an insulator. They leave out the longitudinal shift, anharmonicity and the rest of the zone, so they can't show that a crystal is stable. Against 15 or more crystals' measurements, r²SCAN's and HSE06's highest frequency was typically 2 or 3% off, more if soft. Our DFT code gives the force constants, or VASP the forces on displaced atoms, from which our own scripts take them. The scripts impose the crystal's symmetry and the acoustic sum rule, and find the modes."}, "notes": ["VASP calculated the vibrations at Γ from displacements in BEEF-vdW, for the relaxed crystal, in its magnetic order and averaged over that order's domains."], "structure": {"origin_choice": 2, "cell": {"a": 8.431}, "sites": [["Zn", "8a", 0.125, 0.125, 0.125], ["Cr", "16d", 0.5, 0.5, 0.5], ["O", "32e", 0.2616, 0.2616, 0.2616]], "relaxed_in": "BEEF-vdW", "starting_structure": "a measured one from the Crystallography Open Database"}, "values": {"lowest_optical_vibration_at_Γ_in_cm⁻¹": 169, "highest_vibration_at_Γ_without_the_longitudinal_shift_in_cm⁻¹": 639}, "notes_on_the_results": {"notes": ["Optical vibrations at Γ in cm⁻¹, each with the element that has the largest share of its kinetic energy: 169 (×3, 56% Zn), 172 (×3, 96% Zn), 199 (×3, 81% Cr), 280 (×2, 99% Cr), 332 (×3, 69% Cr), 403 (×3, 100% O), 410 (93% Cr), 421 (×2, 100% O), 422 (×3, 81% O), 452 (×3, 67% O), 455 (×2, 99% O), 468 (×3, 97% O), 560 (×3, 99% O), 565 (×3, 78% O), 611 (93% O), 639 (100% O). In a polar crystal these are the transverse frequencies.", "Each element's frequency in cm⁻¹, if one of its atoms moved in every primitive cell, all in step, with the other atoms held, as a root mean square over sites and directions: Zn 192, Cr 317 and O 468. The root mean square of all the frequencies at Γ, with the three acoustic ones as zero, is 399 cm⁻¹."]}, "run_times": {"this_calculation": ["VASP, BEEF-vdW forces in one displaced cell for Γ phonons, 14 runs (28 atoms, 64 k-points, spin-polarised): 13 to 30 min each on 16 vCPUs, summing to 5.5 h."]}}